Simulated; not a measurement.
{"series": "the reactions of one O vacancy (at O135, a vacancy of O) in a stack of amorphous Al₂O₃ on amorphous InGaZnO₄, by the reagent", "what_changes": "the reagent", "about": "These values are gathered from the members' own records, and the series may have further members that aren't given here. A pair of members is compared in the methods that have both. The methods disagree on it if two put it in opposite orders, each by more than any stated margin, and it's otherwise too close to tell if one is within that margin. Signs are counted likewise. A percentage is null where the mean size is within the margin. Agreement between methods doesn't show that they're right.", "quantities": [{"quantity": "the barrier from the start, in eV", "methods_and_checks": [{"for": ["H that leaves", "a proton that strips its H"], "about": "Plane-wave PAW DFT, with waves that fade out about a cutoff of 510 eV and end at 561, the one k-point (¼, ¼, ¼) and 0.01 eV of Gaussian smearing. A learned potential proposed each route, and r²SCAN and HSE06 each relaxed its ends and its elastic band, unless a member's note says otherwise. The other hybrids are single points on HSE06's path, and the other functionals on r²SCAN's. Each member has its own lowest route, so the partner atoms can differ, as well as what the series changes. A route has a start and an end. Each is this route's own local minimum, with the reactants or the products side by side, and their lowest form can lie well under it. Against 10 measured activation energies of H₂'s reaction with dangling bonds and of the H's loss, with zero-point terms, HSE06 was 0.35 eV off on average (16% of their size). That missed our marks, but beat predicting no change between like cases. The others' mean misses were: HISS 0.36 eV (17%), r²SCAN 0.39 eV (18%). At the Si and Ge of a channel, its barriers counted from H₂ in the gas were on average 0.33 eV too low (21%), and its energies to free an H atom 0.48 eV too high (18%). Some of the measured barriers count from H₂ dissolved in the oxide, which could move that first error by 0.1 eV (6%) either way. Those are all in Si, SiGe, SiC or SiO₂, and no other material's, passivant's or step's energy was checked."}, {"for": ["H₂"], "about": "Plane-wave PAW DFT, with waves that fade out about a cutoff of 510 eV and end at 561, the one k-point (¼, ¼, ¼) and 0.01 eV of Gaussian smearing. A learned potential proposed each route, and r²SCAN and HSE06 each relaxed its ends and its elastic band, unless a member's note says otherwise. The other hybrids are single points on HSE06's path, and the other functionals on r²SCAN's. Each member has its own lowest route, so the partner atoms can differ, as well as what the series changes. A route has a start and an end. Each is this route's own local minimum, with the reactants or the products side by side, and their lowest form can lie well under it. A site alone was relaxed once from the clean stack's structure, with no search for lower forms. Against 10 measured activation energies of H₂'s reaction with dangling bonds and of the H's loss, with zero-point terms, HSE06 was 0.35 eV off on average (16% of their size). That missed our marks, but beat predicting no change between like cases. The others' mean misses were: HISS 0.36 eV (17%), r²SCAN 0.39 eV (18%). At the Si and Ge of a channel, its barriers counted from H₂ in the gas were on average 0.33 eV too low (21%), and its energies to free an H atom 0.48 eV too high (18%). Some of the measured barriers count from H₂ dissolved in the oxide, which could move that first error by 0.1 eV (6%) either way. Those are all in Si, SiGe, SiC or SiO₂, and no other material's, passivant's or step's energy was checked."}], "members": [{"member": "H that leaves", "note": "The step is H in the O vacancy → the vacancy + H on a nearby anion, in a cell of charge +1. In HSE06 and r²SCAN an atom over 5 Å away moves by over 0.4 Å between the ends, so the energies may include a change in the stack itself. The two paths differ in whether O73–Al181 changes, so some of the functionals' spread may come from that.", "HSE06": 1.83, "HISS": 2.09, "r²SCAN": 1.86}, {"member": "H₂", "note": "The step is the O vacancy + H₂ → 2 H on its cations. In HSE06 the program warned that an end may lie above its minimum, which would make the barrier from it too low. In HSE06 an atom over 5 Å away moves by over 0.4 Å between the ends, so the energies may include a change in the stack itself. In r²SCAN another route's end, with the products placed otherwise, lies 0.17 eV under this one's, so the barrier from there is that much higher. The two paths differ in whether In22–O65, In39–O72 and In32–O80 change, so some of the functionals' spread may come from that.", "HSE06": 0.65, "HISS": 0.73, "r²SCAN": 0.55, "r²SCAN+rVV10": 0.54, "RPBE": 0.58}, {"member": "a proton that strips its H", "note": "The step is H in the O vacancy + H on a nearby anion → the vacancy + H₂, in a cell of charge +2. In HSE06 and r²SCAN an atom over 5 Å away moves by over 0.4 Å between the ends, so the energies may include a change in the stack itself. The two paths differ in whether Zn46–O92, In34–O110, Zn48–O67 and O86–Al185 change, so some of the functionals' spread may come from that.", "HSE06": 1.19, "HISS": 1.31, "r²SCAN": 1.04}], "agreement": {"margin": 0.05, "all methods": {"on_each_member's_sign": {"agree": 3, "disagree": 0}, "on_each_pair's_order": {"agree": 3, "disagree": 0}}, "HISS against HSE06": {"on_each_member's_sign": {"agree": 3, "disagree": 0}, "on_each_pair's_order": {"agree": 3, "disagree": 0}, "mean_difference": 0.153, "mean_absolute_difference_as_percent_of_the_mean_size": 12.5, "mean_absolute_difference_in_changes_between_members_as_percent_of_their_mean_size": 15.3}, "r²SCAN against HSE06": {"on_each_member's_sign": {"agree": 3, "disagree": 0}, "on_each_pair's_order": {"agree": 3, "disagree": 0}, "mean_difference": -0.0733, "mean_absolute_difference_as_percent_of_the_mean_size": 7.6, "mean_absolute_difference_in_changes_between_members_as_percent_of_their_mean_size": 15.3}}}, {"quantity": "the reverse barrier, in eV", "methods_and_checks": [{"for": ["H that leaves", "a proton that strips its H"], "about": "Plane-wave PAW DFT, with waves that fade out about a cutoff of 510 eV and end at 561, the one k-point (¼, ¼, ¼) and 0.01 eV of Gaussian smearing. A learned potential proposed each route, and r²SCAN and HSE06 each relaxed its ends and its elastic band, unless a member's note says otherwise. The other hybrids are single points on HSE06's path, and the other functionals on r²SCAN's. Each member has its own lowest route, so the partner atoms can differ, as well as what the series changes. A route has a start and an end. Each is this route's own local minimum, with the reactants or the products side by side, and their lowest form can lie well under it. Against 10 measured activation energies of H₂'s reaction with dangling bonds and of the H's loss, with zero-point terms, HSE06 was 0.35 eV off on average (16% of their size). That missed our marks, but beat predicting no change between like cases. The others' mean misses were: HISS 0.36 eV (17%), r²SCAN 0.39 eV (18%). At the Si and Ge of a channel, its barriers counted from H₂ in the gas were on average 0.33 eV too low (21%), and its energies to free an H atom 0.48 eV too high (18%). Some of the measured barriers count from H₂ dissolved in the oxide, which could move that first error by 0.1 eV (6%) either way. Those are all in Si, SiGe, SiC or SiO₂, and no other material's, passivant's or step's energy was checked."}, {"for": ["H₂"], "about": "Plane-wave PAW DFT, with waves that fade out about a cutoff of 510 eV and end at 561, the one k-point (¼, ¼, ¼) and 0.01 eV of Gaussian smearing. A learned potential proposed each route, and r²SCAN and HSE06 each relaxed its ends and its elastic band, unless a member's note says otherwise. The other hybrids are single points on HSE06's path, and the other functionals on r²SCAN's. Each member has its own lowest route, so the partner atoms can differ, as well as what the series changes. A route has a start and an end. Each is this route's own local minimum, with the reactants or the products side by side, and their lowest form can lie well under it. A site alone was relaxed once from the clean stack's structure, with no search for lower forms. Against 10 measured activation energies of H₂'s reaction with dangling bonds and of the H's loss, with zero-point terms, HSE06 was 0.35 eV off on average (16% of their size). That missed our marks, but beat predicting no change between like cases. The others' mean misses were: HISS 0.36 eV (17%), r²SCAN 0.39 eV (18%). At the Si and Ge of a channel, its barriers counted from H₂ in the gas were on average 0.33 eV too low (21%), and its energies to free an H atom 0.48 eV too high (18%). Some of the measured barriers count from H₂ dissolved in the oxide, which could move that first error by 0.1 eV (6%) either way. Those are all in Si, SiGe, SiC or SiO₂, and no other material's, passivant's or step's energy was checked."}], "members": [{"member": "H that leaves", "note": "The step is H in the O vacancy → the vacancy + H on a nearby anion, in a cell of charge +1. In HSE06 and r²SCAN an atom over 5 Å away moves by over 0.4 Å between the ends, so the energies may include a change in the stack itself. The two paths differ in whether O73–Al181 changes, so some of the functionals' spread may come from that.", "HSE06": 0.95, "HISS": 1.06, "r²SCAN": 0.81}, {"member": "H₂", "note": "The step is the O vacancy + H₂ → 2 H on its cations. In HSE06 the program warned that an end may lie above its minimum, which would make the barrier from it too low. In HSE06 an atom over 5 Å away moves by over 0.4 Å between the ends, so the energies may include a change in the stack itself. In r²SCAN another route's end, with the products placed otherwise, lies 0.17 eV under this one's, so the barrier from there is that much higher. The two paths differ in whether In22–O65, In39–O72 and In32–O80 change, so some of the functionals' spread may come from that.", "HSE06": 1.52, "HISS": 1.81, "r²SCAN": 1.44, "r²SCAN+rVV10": 1.41, "RPBE": 1.04}, {"member": "a proton that strips its H", "note": "The step is H in the O vacancy + H on a nearby anion → the vacancy + H₂, in a cell of charge +2. In HSE06 and r²SCAN an atom over 5 Å away moves by over 0.4 Å between the ends, so the energies may include a change in the stack itself. The two paths differ in whether Zn46–O92, In34–O110, Zn48–O67 and O86–Al185 change, so some of the functionals' spread may come from that.", "HSE06": 0.28, "HISS": 0.38, "r²SCAN": 0.22}], "agreement": {"margin": 0.05, "all methods": {"on_each_member's_sign": {"agree": 3, "disagree": 0}, "on_each_pair's_order": {"agree": 3, "disagree": 0}}, "HISS against HSE06": {"on_each_member's_sign": {"agree": 3, "disagree": 0}, "on_each_pair's_order": {"agree": 3, "disagree": 0}, "mean_difference": 0.167, "mean_absolute_difference_as_percent_of_the_mean_size": 18.2, "mean_absolute_difference_in_changes_between_members_as_percent_of_their_mean_size": 15.3}, "r²SCAN against HSE06": {"on_each_member's_sign": {"agree": 3, "disagree": 0}, "on_each_pair's_order": {"agree": 3, "disagree": 0}, "mean_difference": -0.0933, "mean_absolute_difference_as_percent_of_the_mean_size": 10.2, "mean_absolute_difference_in_changes_between_members_as_percent_of_their_mean_size": 6.5}}}, {"quantity": "the reaction energy, in eV", "methods_and_checks": [{"for": ["H that leaves", "a proton that strips its H"], "about": "Plane-wave PAW DFT, with waves that fade out about a cutoff of 510 eV and end at 561, the one k-point (¼, ¼, ¼) and 0.01 eV of Gaussian smearing. A learned potential proposed each route, and r²SCAN and HSE06 each relaxed its ends and its elastic band, unless a member's note says otherwise. The other hybrids are single points on HSE06's path, and the other functionals on r²SCAN's. Each member has its own lowest route, so the partner atoms can differ, as well as what the series changes. A route has a start and an end. Each is this route's own local minimum, with the reactants or the products side by side, and their lowest form can lie well under it. Against 10 measured activation energies of H₂'s reaction with dangling bonds and of the H's loss, with zero-point terms, HSE06 was 0.35 eV off on average (16% of their size). That missed our marks, but beat predicting no change between like cases. The others' mean misses were: HISS 0.36 eV (17%), r²SCAN 0.39 eV (18%). At the Si and Ge of a channel, its barriers counted from H₂ in the gas were on average 0.33 eV too low (21%), and its energies to free an H atom 0.48 eV too high (18%). Some of the measured barriers count from H₂ dissolved in the oxide, which could move that first error by 0.1 eV (6%) either way. Those are all in Si, SiGe, SiC or SiO₂, and no other material's, passivant's or step's energy was checked."}, {"for": ["H₂"], "about": "Plane-wave PAW DFT, with waves that fade out about a cutoff of 510 eV and end at 561, the one k-point (¼, ¼, ¼) and 0.01 eV of Gaussian smearing. A learned potential proposed each route, and r²SCAN and HSE06 each relaxed its ends and its elastic band, unless a member's note says otherwise. The other hybrids are single points on HSE06's path, and the other functionals on r²SCAN's. Each member has its own lowest route, so the partner atoms can differ, as well as what the series changes. A route has a start and an end. Each is this route's own local minimum, with the reactants or the products side by side, and their lowest form can lie well under it. A site alone was relaxed once from the clean stack's structure, with no search for lower forms. Against 10 measured activation energies of H₂'s reaction with dangling bonds and of the H's loss, with zero-point terms, HSE06 was 0.35 eV off on average (16% of their size). That missed our marks, but beat predicting no change between like cases. The others' mean misses were: HISS 0.36 eV (17%), r²SCAN 0.39 eV (18%). At the Si and Ge of a channel, its barriers counted from H₂ in the gas were on average 0.33 eV too low (21%), and its energies to free an H atom 0.48 eV too high (18%). Some of the measured barriers count from H₂ dissolved in the oxide, which could move that first error by 0.1 eV (6%) either way. Those are all in Si, SiGe, SiC or SiO₂, and no other material's, passivant's or step's energy was checked."}], "members": [{"member": "H that leaves", "note": "The step is H in the O vacancy → the vacancy + H on a nearby anion, in a cell of charge +1. In HSE06 and r²SCAN an atom over 5 Å away moves by over 0.4 Å between the ends, so the energies may include a change in the stack itself. The two paths differ in whether O73–Al181 changes, so some of the functionals' spread may come from that.", "HSE06": 0.88, "HISS": 1.03, "r²SCAN": 1.05}, {"member": "H₂", "note": "The step is the O vacancy + H₂ → 2 H on its cations. In HSE06 the program warned that an end may lie above its minimum, which would make the barrier from it too low. In HSE06 an atom over 5 Å away moves by over 0.4 Å between the ends, so the energies may include a change in the stack itself. In r²SCAN another route's end, with the products placed otherwise, lies 0.17 eV under this one's, so the barrier from there is that much higher. The two paths differ in whether In22–O65, In39–O72 and In32–O80 change, so some of the functionals' spread may come from that.", "HSE06": -0.87, "HISS": -1.09, "r²SCAN": -0.89, "r²SCAN+rVV10": -0.87, "RPBE": -0.47}, {"member": "a proton that strips its H", "note": "The step is H in the O vacancy + H on a nearby anion → the vacancy + H₂, in a cell of charge +2. In HSE06 and r²SCAN an atom over 5 Å away moves by over 0.4 Å between the ends, so the energies may include a change in the stack itself. The two paths differ in whether Zn46–O92, In34–O110, Zn48–O67 and O86–Al185 change, so some of the functionals' spread may come from that."}]}]}